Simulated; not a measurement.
{"formula": "Ca6Pt2Ag", "space_group": "Immm", "property": "orbital make-up of the electronic states", "method": {"name": "r²SCAN, with Löwdin's projections of the states", "program": "our DFT code", "known_error": "In our tests on 61 crystals, our DFT code and VASP agreed within 0.05 eV on a centre and 1 point on a share nine times in ten, but another choice of orbitals often changes a share by 10 to 60% of itself, and typically moves a centre by 0.1 eV, or by 0.3 for an early metal's d and 0.7 for a metal's p."}, "notes": ["Our DFT code projects the states on free atoms' orbitals, made orthogonal by Löwdin's method, and our own script averages over energy, so counts and shares are approximate.", "A shell's centre is the mean energy of the middle 80% of its filled states, over all its element's atoms, and its marks are the means around their 10% and 90% points. Its count includes its share of the bonds, so a formally empty shell has one too.", "Energies are from the Fermi level, and states are counted down to −12 eV. A shell may have gaps between its marks, so its centre is a mean and needn't be a level. Weight in a distant band can pull a mark far out, and the centre too.", "Densities of states are of both spins, and are converged to about 5%, except beside narrow peaks and in dips. Those at the Fermi level are averaged over about 0.1 eV, so beside a steep edge they take in its tail.", "The empty d shell of Ca is projected on for the shares, and not for the counts.", "The d shell of Ca is wide enough to take in part of the neighbours' states, so its weight at the Fermi level can be too high.", "These states are calculated without spin–orbit coupling, which would split Pt 5d."], "caution": "Some of these results are doubtful; see the notes after them.", "values": {"filled_shells": {"Pt 5d": {"electrons_per_atom": 9.5, "centre_eV": -3.13, "lower_mark_eV": -3.7, "upper_mark_eV": -2.4}, "Ag 4d": {"electrons_per_atom": 9.9, "centre_eV": -4.79, "lower_mark_eV": -5.1, "upper_mark_eV": -4.5}}, "states_at_the_fermi_level_per_eV_per_atom": 0.54, "mean_states_per_eV_per_atom_in_ranges_from_the_fermi_level": {"−1.5 to 0 eV": 0.42, "−0.3 to 0 eV": 0.52, "0 to 0.3 eV": 0.58, "0 to 1.5 eV": 0.89}, "shares_at_the_fermi_level_percent": {"Ca 3d": 53, "Pt 5d": 5, "Ag 4d": 1, "the rest": 41}, "states_at_the_fermi_level_per_eV_per_atom_of_its_element": {"Ca 3d": 0.43, "Pt 5d": 0.12, "Ag 4d": 0.039}}, "structure": {"cell": {"a": 9.556, "b": 9.865, "c": 10.903}, "sites": [["Ca", "8l", 0, 0.3032, 0.2448], ["Ca", "8m", 0.1771, 0, 0.1553], ["Ca", "8n", 0.2883, 0.326, 0], ["Pt", "4g", 0, 0.1988, 0], ["Pt", "4i", 0, 0, 0.3679], ["Ag", "2b", 0, 0.5, 0.5], ["Ag", "2d", 0.5, 0, 0.5]], "relaxed_in": "r²SCAN", "starting_structure": "a calculated one from the Alexandria database"}, "ground_state": {"method": "r²SCAN", "program": "our DFT code", "energy_above_hull_meV_per_atom": 48, "magnetic_order": "none"}, "notes_on_the_results": {"notes": ["Within 1.5 eV of the Fermi level the density of states, per eV and atom and averaged over about 0.1 eV, is highest (1.19) at +1.15 eV. Within 1.5 eV of the Fermi level it is lowest (0.27) at −1.00 eV.", "The rest of the states lies in shells that aren't named, such as most elements' outer s, or in no orbital, as between the atoms. At the Fermi level it is so large that the named shells are a poor description. Most metals' empty p shells aren't projected on, so their neighbours' counts and shares take in part of that weight."]}, "run_times": {"this_property": ["Our DFT code, r²SCAN single point with density of states, 2 runs (18 atoms, 5×5×5 k-mesh, 10×10×10 k-mesh for the density of states): 56 s to 2.1 min each on 16 vCPUs.", "Of these, the runs added for the analysis of the shells (methods run: r²SCAN) used 33 vCPU-minutes.", "Of these, the runs added for the analysis of the Fermi level (methods run: r²SCAN) used 15 vCPU-minutes.", "A calculation may also rest on runs that weren't added for it."]}}